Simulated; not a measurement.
{"formula": "GdScS3", "space_group": "Pnma", "property": "effective masses", "method": {"name": "r²SCAN without spin–orbit coupling or phonons, as the bare bands' conductivity masses, averaged over each edge's carriers at 300 K", "program": "The DFT code and BoltzTraP2 26.3.1", "known_error": "We have no test on magnets or on bands as narrow as its electrons', whose masses depend strongly on the functional, and whose real carriers often hop as small polarons."}, "notes": ["A carrier's mass is the harmonic mean over directions.", "The distance to the next band is the least at one k-point, among the states within 0.1 eV of the edge.", "Spin–orbit coupling on its heavy atoms can change the masses markedly.", "The moments are held in their order, which a real crystal may have lost at 300 K. Another order, even of nearly the same energy, can halve or double a heavy mass.", "Coordinates of k are in the reciprocal axes of the conventional cell.", "The remaining notes are on the crystal's structure and ground state.", "The gap in r²SCAN is typically 20 to 30% too narrow, by our tests.", "r²SCAN can choose the wrong magnetic order, or give one to a crystal that really has none."], "caution": "Some of these results are doubtful; see the notes after them.", "values": {"electron_mass_mₑ": 3.0, "electron_masses_by_direction_mₑ": {"along a": 2.0, "along c": 3.2, "along b": 6.1}, "electron_density_of_states_mass_mₑ": 3.7, "effective_density_of_conduction_states_at_300_K_per_cm3": 1.8e+20, "conduction_bottom_at": "Γ", "distance_to_the_next_conduction_band_of_its_spin_eV": 0.0, "hole_mass_mₑ": 0.63, "hole_masses_by_direction_mₑ": {"along b": 0.29, "along c": 1.3, "along a": 1.8}, "hole_density_of_states_mass_mₑ": 0.81, "effective_density_of_valence_states_at_300_K_per_cm3": 1.8e+19, "valence_top_at": "Γ", "distance_to_the_next_valence_band_of_its_spin_eV": 0.1}, "structure": {"cell": {"a": 7.055, "b": 9.525, "c": 6.418}, "sites": [["Gd", "4c", 0.0993, 0.25, 0.4611], ["Sc", "4a", 0, 0, 0], ["S", "4c", 0.4549, 0.25, 0.6396], ["S", "8d", 0.1855, 0.5681, 0.6769]], "relaxed_in": "r²SCAN", "starting_structure": "a measured one from the Crystallography Open Database"}, "ground_state": {"method": "r²SCAN", "program": "dft", "energy_above_hull_meV_per_atom": 0, "magnetic_order": "antiferromagnetic", "kind_of_order_is_decided_in_this_method": false}, "notes_on_the_results": {"notes": ["HSE06 puts the conduction bottom at zone-boundary point k = (0.5, 0, 0.5), so the electrons' masses may differ from these.", "The remaining notes are on the crystal's structure and ground state.", "The magnetic order is undecided, since the lowest states are too close to rank with confidence.", "The gap depends on the order: in r²SCAN and on the same k-points, another state, with a net moment of 3.5 μB per formula unit, has a gap that is 0.07 eV narrower."]}, "run_times": {"this_property": ["r²SCAN single point with band energies, 6 runs (20 atoms, 96 k-points, spin-polarised): from 43 s (bands at 30 k-points) to 2.8 min (bands at 320 k-points) on 16 vCPUs (AMD EPYC), summing to 11 min.", "BoltzTraP2, band interpolation and Boltzmann transport (20 atoms, 34 bands, 578 irreducible k-points): 22 s on 4 vCPUs (AMD EPYC).", "Together these used 3.0 vCPU-hours."]}}